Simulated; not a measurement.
{"molecule": "ZrEt", "what": "How ethylzirconium ionises, takes up an electron and breaks into ions, in the gas", "formula": "C2H5Zr", "ligands": {"Et": "ethyl"}, "about": "Each species is calculated as one molecule in vacuum, in its lowest form found. Molecules are chosen to fill series, and some have never been made.", "series": ["The ions of MEt, in the gas", "The ions of ZrX, in the gas", "The ions of ZrEtClₙ, in the gas", "Ions by the loss of Et from MEt, in the gas", "Ions by the loss of X from ZrX, in the gas", "Ions by the loss of Et from ZrEtClₙ, in the gas"], "method": {"program": "PySCF 2.15.1, with density fitting. Our own code converges most of its orbitals, by direct minimisation, moves the atoms, and does some of its sums in a faster order.", "structures": "Relaxed in ωB97X-D3(BJ) and def2-TZVP (def2-SVP on C and H past 12 atoms), with core potentials beyond Kr, and with diffuse s and p functions for an anion. Differences of its forces gave the harmonic vibrations. Hirshfeld's charges and spins rest on spherical, spin-restricted Hartree–Fock atoms in their ground configurations, with fractional fillings.", "search": "A neutral's shapes, conformers and spins were searched with the learned potential OrbMol-v2, and then with DFT. Each ion was relaxed in its likely spins, first in def2-SVP, from the neutral's structure, from forms that the potential proposed and, with up to 8 atoms, from stretched and bent ones. It's the lowest form that any start reached, even if its bonds changed. Other isomers weren't searched for, and may lie lower. For ZrEt⁺, a low form with other bonds that the search had passed over was then tried in ωB97M-V. Whatever its spin, such a further form is given only if, with the shared terms, it's over 0.05 eV below the first in ωB97M-V, and below it in another functional too.", "energies": "Differences of single points on those structures, with all electrons and scalar relativity (X2C), in x2c-TZVPPall with diffuse s, p and d functions (on H, x2c-TZVPall with a diffuse s). Each electronic state is the lowest found in ωB97X-D3(BJ), and the other methods start from it. Open shells are unrestricted, and so is a singlet where that was found to lower it. The main method is ωB97M-V, whose VV10 term is added after convergence, and B2GP-PLYP is a double hybrid. Each species has the spin that is lowest in ωB97M-V, unless all three other functionals put another lower. PBE0, and r²SCAN more so, tend to spread a hole or an extra electron too widely, which makes such ions too stable. An anion counts only if it holds its electron, in ωB97M-V and at its own structure, since the energy of one that doesn't depends on the basis.", "CCSD(T)": "On BHandHLYP's determinant of the same state, in x2c-QZVPPall with diffuse s to f functions (on H, x2c-TZVPPall with diffuse s and p). The empty orbitals are cut to the natural ones with fillings over about 10⁻⁴, and MP2 adds the rest. The valence is correlated, with the outer core of groups 1 to 12 and the filled d shell of groups 13 and 14. It isn't extrapolated to a complete basis.", "shared_terms": "Every method's value includes the same spin–orbit shift, from two-component X2C with Boettger's screening, in a split-valence basis, with 30% exact and 70% non-collinear Slater exchange, whose spin part is scaled where a transition metal's spin would otherwise change. In tests that scaling itself lowered a state by up to 0.14 eV (2% of an ionisation energy), and which states had it isn't recorded. The shift can also miss much of a degenerate level's lowering, which matters most in small radicals of heavy metals. Adiabatic values and thresholds are for 0 K, with the same unscaled zero-point energies. Vertical ones have none. An affinity is positive where the anion lies below the neutral.", "neutrals_whose_search_was_refined_in_PBE0-D3(BJ)_in_dft": ["ZrEt", "C2H5"]}, "checks_against_measurements": ["On 24 measured vertical ionisation energies of transition metals' compounds (d⁰ and d¹⁰ halides and oxides, metallocenes and two carbonyls), ωB97M-V is off by a mean of 0.22 eV (2.3%), which passes the limit of 5% that was set beforehand, as do its trends. It had no case like this one, so this counts as unchecked.", "On 23 measured adiabatic ionisation energies of transition metals' compounds (small oxides, carbonyls, Cp compounds and three monofluorides), ωB97M-V is off by a mean of 0.22 eV (2.9%), which passes the limit of 5% that was set beforehand, as do its trends. It had no case like this one, so this counts as unchecked.", "On 36 measured adiabatic electron affinities of transition metals' compounds (mostly oxides and carbonyls, with only two halides), ωB97M-V is off by a mean of 0.20 eV (9.8%), which passes the limit of 12% that was set beforehand, as do its trends. It had no case like this one, so this counts as unchecked.", "On 14 measured vertical detachment energies (two thirds of them of metal halides' closed-shell anions), ωB97M-V is off by a mean of 0.13 eV (2.7%), but that is too few to judge. It gave no value for 1 more. Its mean signed error is -2.0%, and its largest is 0.22 eV. Its differences between related molecules are 17% off, and 5 of the 5 that are clearly not zero have the right sign. The other methods' mean errors are PBE0-D3(BJ) 11.1% on 14, r²SCAN-D4 15.0% on 14, B2GP-PLYP-D3(BJ) 5.4% on 14, CCSD(T) 1.2% on 14.", "On 16 measured thresholds of dissociative ionisation (of halomethanes, three hydrides and three carbonyls), ωB97M-V is off by a mean of 0.25 eV (2.1%), which passes the limit of 3% that was set beforehand, as do its trends. It had no case like this one, so this counts as unchecked.", "Vertical affinities and the other thresholds have no check of their own."], "check_of_the_search": "120 of these molecules, of up to 25 atoms, were drawn at random and calculated again from other starts, with twice the search. Of 63 main-group ones, 59 kept their ionisation energies and adiabatic affinity within 0.05 eV (about 0.5% of an ionisation energy), and in 1 a value changed by over 0.2 eV or only one search found the ion. Of 57 with a transition metal, 54 kept their ionisation energies and adiabatic affinity within 0.05 eV (about 0.5% of an ionisation energy), and in none a value changed by over 0.2 eV or only one search found the ion.", "check_in_a_second_code": "Psi4 1.11 repeated ωB97M-V's single points for 56 small molecules drawn at random, from its own first guess and with no search for the electronic state. Of 99 adiabatic ionisation energies and affinities, 88 agree within 0.02 eV (about 0.2% of an ionisation energy, or 1% of an affinity), and 9 differ by over 0.1 eV. In 8 of those Psi4's total energies are the higher, as they would be if it stopped in a higher state. The median difference is 0.3 meV. ", "doubts": ["One determinant may give only part of the spin–orbit lowering of the free Zr, so thresholds that produce it may be too high.", "One determinant may give only part of the spin–orbit lowering of the free Zr⁺, so thresholds that produce it may be too high.", "One determinant may give only part of the spin–orbit lowering of the free Zr⁻, so thresholds that produce it may be too high.", "Some of these results are doubtful; see the notes after them."], "ionisation": {"vertical_ionisation_energy": {"eV": {"ωB97M-V": 6.11, "PBE0-D3(BJ)": 5.96, "r²SCAN-D4": 6.01, "B2GP-PLYP-D3(BJ)": 5.99, "CCSD(T)": 6.2}, "agreement": "They agree on its sign, and span 0.24 eV (4% of ωB97M-V's).", "of_which_eV": {"spin–orbit": 0.03}}, "adiabatic_ionisation_energy": {"the_ion_is": "rearranged", "eV": {"ωB97M-V": 5.78, "PBE0-D3(BJ)": 5.66, "r²SCAN-D4": 5.71, "B2GP-PLYP-D3(BJ)": 5.77, "CCSD(T)": 5.97}, "agreement": "They agree on its sign, and span 0.31 eV (5% of ωB97M-V's).", "of_which_eV": {"zero-point": 0.01, "spin–orbit": 0.03}}, "the_ion's_relaxation_from_the_neutral's_structure_in_ωB97M-V_eV": -0.34, "the_orbital_that_is_emptied_in_ωB97M-V": {"percent_on": {"Zr 5s": 81, "Zr 4d": 15}, "rms_radius_Å": 2.1, "without_that_electron_it_is_a": "triplet"}, "notes": ["ZrEt⁺ has 1 new Zr–C contact at a bonding distance (2.53 Å) and 1 new Zr–H contact at a bonding distance (2.14 Å).", "A spectrum is unlikely to show the adiabatic value, since that form is so unlike the neutral, and a barrier may lie between them."]}, "attachment": {"vertical_electron_affinity": {"eV": {"ωB97M-V": 0.52, "PBE0-D3(BJ)": 0.62, "r²SCAN-D4": 0.62, "B2GP-PLYP-D3(BJ)": 0.48, "CCSD(T)": 0.56}, "agreement": "They agree on its sign, and span 0.14 eV (27% of ωB97M-V's).", "of_which_eV": {"spin–orbit": -0.03}}, "adiabatic_electron_affinity": {"eV": {"ωB97M-V": 0.61, "PBE0-D3(BJ)": 0.68, "r²SCAN-D4": 0.69, "B2GP-PLYP-D3(BJ)": 0.56, "CCSD(T)": 0.65}, "agreement": "They agree on its sign, and span 0.13 eV (21% of ωB97M-V's).", "of_which_eV": {"zero-point": 0.02, "spin–orbit": -0.03}}, "anion's_vertical_detachment_energy": {"eV": {"ωB97M-V": 0.67, "PBE0-D3(BJ)": 0.73, "r²SCAN-D4": 0.71, "B2GP-PLYP-D3(BJ)": 0.63, "CCSD(T)": 0.74}, "agreement": "They agree on its sign, and span 0.11 eV (16% of ωB97M-V's).", "of_which_eV": {"spin–orbit": -0.04}}, "the_ion's_relaxation_from_the_neutral's_structure_in_ωB97M-V_eV": -0.07, "the_extra_electron's_orbital_in_the_relaxed_anion_in_ωB97M-V": {"percent_on": {"Zr 4d": 96}, "rms_radius_Å": 1.5, "without_that_electron_it_is_a": "doublet"}}, "breaking": {"a_threshold_is": "The least energy that an electron has to bring, for two parts at rest in their lowest forms. An ion can appear later than that, since no barrier or rate of breaking is calculated, and attachment happens only at the molecule's resonances, which aren't calculated either. A negative threshold means that the step gives out energy. To break a bond into neutrals or an ion pair, an electron usually has to excite the molecule first, which can take several eV more than the energy given. Only the breaks that are listed were calculated, and another, such as one within a ligand or the loss of H2 or HX, may need less.", "breaks": [{"parts": [{"species": "Zr", "name": "zirconium atom", "spins": {"Zr": "triplet", "Zr⁺": "quartet", "Zr⁻": "quartet"}, "in_ωB97M-V_eV": {"adiabatic ionisation energy": 6.56, "adiabatic electron affinity": 0.29}}, {"species": "C2H5", "name": "ethyl radical", "spins": {"C2H5": "doublet", "C2H5⁺": "singlet", "C2H5⁻": "singlet"}, "in_ωB97M-V_eV": {"adiabatic ionisation energy": 7.99, "adiabatic electron affinity": -0.24}}], "thresholds": [{"bond dissociation energy at 0 K": "ZrEt → Zr + C2H5", "eV": {"ωB97M-V": 2.33, "PBE0-D3(BJ)": 2.48, "r²SCAN-D4": 2.39, "B2GP-PLYP-D3(BJ)": 2.3, "CCSD(T)": 2.39}, "agreement": "They agree on its sign, and span 0.18 eV (8% of ωB97M-V's).", "of_which_eV": {"zero-point": -0.07, "spin–orbit": -0.01}}, {"dissociative ionisation": "e⁻ + ZrEt → Zr⁺ + C2H5 + 2 e⁻", "eV": {"ωB97M-V": 8.89, "PBE0-D3(BJ)": 8.8, "r²SCAN-D4": 8.74, "B2GP-PLYP-D3(BJ)": 8.82, "CCSD(T)": 9.01}, "agreement": "They agree on its sign, and span 0.27 eV (3% of ωB97M-V's).", "of_which_eV": {"zero-point": -0.07, "spin–orbit": 0.03}, "dissociation_energy_of_ZrEt⁺_into_these_in_ωB97M-V_eV": 3.11}, {"dissociative ionisation": "e⁻ + ZrEt → Zr + C2H5⁺ + 2 e⁻", "eV": {"ωB97M-V": 10.33, "PBE0-D3(BJ)": 10.64, "r²SCAN-D4": 10.67, "B2GP-PLYP-D3(BJ)": 10.39, "CCSD(T)": 10.48}, "agreement": "They agree on its sign, and span 0.34 eV (3% of ωB97M-V's).", "of_which_eV": {"zero-point": -0.04, "spin–orbit": -0.01}, "dissociation_energy_of_ZrEt⁺_into_these_in_ωB97M-V_eV": 4.55}, {"dissociative attachment": "e⁻ + ZrEt → Zr⁻ + C2H5", "eV": {"ωB97M-V": 2.04, "PBE0-D3(BJ)": 1.87, "r²SCAN-D4": 1.72, "B2GP-PLYP-D3(BJ)": 2.11, "CCSD(T)": 2.08}, "agreement": "They agree on its sign, and span 0.39 eV (19% of ωB97M-V's).", "of_which_eV": {"zero-point": -0.07, "spin–orbit": 0.03}, "dissociation_energy_of_ZrEt⁻_into_these_in_ωB97M-V_eV": 2.65}, {"dissociative attachment": "e⁻ + ZrEt → Zr + C2H5⁻", "eV": {"ωB97M-V": 2.58, "PBE0-D3(BJ)": 2.87, "r²SCAN-D4": 2.83, "B2GP-PLYP-D3(BJ)": 2.64, "CCSD(T)": 2.61}, "agreement": "They agree on its sign, and span 0.29 eV (11% of ωB97M-V's).", "of_which_eV": {"zero-point": -0.11, "spin–orbit": -0.01}, "dissociation_energy_of_ZrEt⁻_into_these_in_ωB97M-V_eV": 3.19}, {"ion pair": "e⁻ + ZrEt → Zr⁺ + C2H5⁻ + e⁻", "eV": {"ωB97M-V": 9.14, "PBE0-D3(BJ)": 9.19, "r²SCAN-D4": 9.18, "B2GP-PLYP-D3(BJ)": 9.16, "CCSD(T)": 9.24}, "agreement": "They agree on its sign, and span 0.10 eV (1% of ωB97M-V's).", "of_which_eV": {"zero-point": -0.11, "spin–orbit": 0.03}}]}], "notes": ["In ωB97M-V the lowest dissociative ionisation here is e⁻ + ZrEt → Zr⁺ + C2H5 + 2 e⁻, at 8.89 eV. It's the lowest in the other methods too.", "In ωB97M-V the lowest dissociative attachment here is e⁻ + ZrEt → Zr⁻ + C2H5, at 2.04 eV. It's the lowest in the other methods too."]}, "structures": [{"species": "ZrEt", "spin": "doublet", "⟨S²⟩_in_ωB97M-V": 0.76, "spins_relaxed": ["doublet", "quartet"], "in_ωB97X-D3(BJ)": {"parts": [{"part": "Zr", "count": 1, "Hirshfeld_charge_e": 0.17, "Hirshfeld_spin": 0.98}, {"part": "Et", "count": 1, "distances_Å": {"Zr–C": 2.153}, "Hirshfeld_charge_e": -0.17, "Hirshfeld_spin": 0.02}], "zero_point_energy_eV": 1.695, "harmonic_wavenumbers_cm⁻¹": "80 117 365 442 869 900 1032 1197 1227 1409 1423 1501 1510 2976 3020 3046 3105 3124", "atoms_Å": "Zr 0.000 0.000 0.000; C 0.902 0.739 -2.997; C 0.717 1.279 -1.577; H -0.039 0.359 -3.405; H 1.619 -0.086 -3.019; H 1.268 1.509 -3.684; H -0.002 2.116 -1.548; H 1.662 1.667 -1.160"}}, {"species": "ZrEt⁺", "spin": "triplet", "⟨S²⟩_in_ωB97M-V": 2.0, "spins_relaxed": ["singlet", "triplet"], "starts_relaxed": {"by the learned potential": 20, "by DFT": 6}, "in_ωB97X-D3(BJ)": {"parts": [{"part": "Zr", "count": 1, "Hirshfeld_charge_e": 0.9, "Hirshfeld_spin": 1.91}, {"part": "Et", "count": 1, "distances_Å": {"Zr–C": 2.121}, "Hirshfeld_charge_e": 0.1, "Hirshfeld_spin": 0.09}], "zero_point_energy_eV": 1.707, "harmonic_wavenumbers_cm⁻¹": "99 316 398 552 861 896 1018 1137 1167 1385 1419 1462 1605 2625 3106 3127 3167 3197", "atoms_Å": "Zr 0.000 0.000 0.000; C 0.685 -1.583 -1.856; C -0.759 -1.158 -1.607; H 1.438 -1.100 -1.148; H 1.066 -1.282 -2.831; H 0.859 -2.646 -1.694; H -1.189 -0.572 -2.421; H -1.423 -1.980 -1.340"}}, {"species": "ZrEt⁻", "spin": "triplet", "⟨S²⟩_in_ωB97M-V": 2.03, "spins_relaxed": ["singlet", "triplet", "quintet"], "starts_relaxed": {"by the learned potential": 30, "by DFT": 8}, "in_ωB97X-D3(BJ)": {"parts": [{"part": "Zr", "count": 1, "Hirshfeld_charge_e": -0.56, "Hirshfeld_spin": 1.94}, {"part": "Et", "count": 1, "distances_Å": {"Zr–C": 2.267}, "Hirshfeld_charge_e": -0.44, "Hirshfeld_spin": 0.06}], "zero_point_energy_eV": 1.672, "harmonic_wavenumbers_cm⁻¹": "103 128 362 368 868 883 1013 1166 1240 1397 1430 1497 1507 2929 2970 2984 3046 3077", "atoms_Å": "Zr 0.000 0.000 0.000; C 0.903 0.892 -3.059; C 0.735 1.403 -1.622; H -0.046 0.513 -3.457; H 1.612 0.057 -3.102; H 1.264 1.654 -3.768; H 0.034 2.258 -1.602; H 1.697 1.800 -1.245"}}], "notes_on_the_results": {"doubts": ["The methods disagree on the spin of ZrEt: the quartet is lower in PBE0-D3(BJ) and r²SCAN-D4, by up to 0.14 eV. The relaxed ZrEt is taken as the doublet in every method.", "In the reference determinant of B2GP-PLYP-D3(BJ), ZrEt⁻ is a mixture of spins (⟨S²⟩ is 2.21, against 2.00 for a pure triplet), which makes B2GP-PLYP-D3(BJ) less sure.", "In the reference determinant of B2GP-PLYP-D3(BJ), ZrEt⁻ at the neutral's structure is a mixture of spins (⟨S²⟩ is 2.21, against 2.00 for a pure triplet), which makes B2GP-PLYP-D3(BJ) less sure.", "In the reference determinant of CCSD(T), ZrEt at the anion's structure is a mixture of spins (⟨S²⟩ is 1.15, against 0.75 for a pure doublet), which makes CCSD(T) and B2GP-PLYP-D3(BJ) less sure."]}, "run_times": ["ωB97X-D3(BJ) relaxations of a neutral species, with its vibrations, and its single points in four functionals and with spin–orbit coupling, and its ions at that structure, its Hartree–Fock orbitals and its dipole in small fields, in PySCF, 3 runs (1 to 8 atoms): 108 to 2,301 s each on 4 vCPUs (AMD EPYC).", "CCSD(T) in a quadruple-zeta basis, in PySCF, 3 runs (8 atoms): 207 to 1,047 s each on 8 vCPUs (AMD EPYC, Intel Xeon).", "search over the ions' shapes, conformers and spins, with the learned potential OrbMol-v2, 2 runs (7 to 8 atoms): 33 to 40 s each on 4 vCPUs (AMD EPYC).", "ωB97X-D3(BJ) relaxations of a cation, with its vibrations, and its single points in four functionals and with spin–orbit coupling, in PySCF, 3 runs (1 to 8 atoms): 58 to 874 s each on 4 vCPUs (AMD EPYC).", "ωB97X-D3(BJ) relaxations of an anion, with its vibrations, and its single points in four functionals and with spin–orbit coupling, in PySCF, 3 runs (1 to 8 atoms): 65 to 1,358 s each on 4 vCPUs (AMD EPYC, Intel Xeon).", "ωB97X-D3(BJ) relaxations of a cation, with a single point in ωB97M-V, in PySCF (8 atoms): 112 s on 4 vCPUs (AMD EPYC).", "CCSD(T) in a quadruple-zeta basis, in PySCF, 6 runs (1 to 7 atoms): 15 to 39 s each on 4 vCPUs (AMD EPYC)."]}